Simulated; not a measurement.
{"formula": "ZnMnScS4", "space_group": "Imma", "property": "magnetic ground state among collinear orders", "method": {"name": "r²SCAN", "program": "dft", "known_error": "On metals of V to Ni other than oxides and halides in our tests, it told rightly whether a magnet has a net moment or is an antiferromagnet in 82 of 96, made strong magnets' net moments 14% too large on average, and gave moments to 13 of 22 that have no magnetic order. Its competing phases and elements may have used any of our builds. Put on one zero, their energies agreed within 0.13 meV per atom in nine of ten, but about one magnetic run in fifty ended in another state."}, "notes": ["The moments are spins alone, and a site's is that within a sphere whose radius is about 0.4 of its atom's shortest bond.", "A label such as S1 counts that element's sites, in the structure's order.", "The polarisation is averaged over about 0.1 eV.", "Without a U, r²SCAN can turn an insulating sulfide or selenide with moments into a metal, as r²SCAN did GaV₄S₈ in our tests, though most such metals had no gap in HSE06 either.", "r²SCAN can give a metal moments that are too large, or that the real one lacks, and can choose the wrong order."], "caution": "Some of these results are doubtful; see the notes after them.", "structure": {"cell": {"a": 7.368, "b": 7.365, "c": 10.079}, "sites": [["Zn", "4e", 0, 0.25, 0.6268], ["Mn", "4a", 0, 0, 0], ["Sc", "4c", 0.25, 0.25, 0.25], ["S", "8h", 0, 0.0089, 0.239], ["S", "8i", 0.2316, 0.25, 0.9976]], "relaxed_in": "r²SCAN", "starting_structure": "a calculated one from the Alexandria database"}, "values": {"magnetic_order": "ferromagnetic", "kind_of_order_is_decided_in_this_method": true, "net_moment_μB_per_formula_unit": 4.0, "magnetisation_T": 0.34, "site_moments_μB": {"Mn": 3.77, "S1": -0.03}, "spin_polarisation_at_fermi_level_percent": 100, "whole_band_gap_of_the_insulating_spin_eV": 0.95, "list_of_orders": [{"order": "parallel spins", "energy_meV_per_magnetic_atom": 0}, {"order": "spins opposed in none of the Mn–Mn pairs at 3.68 Å and 1/4 at 6.24 Å", "energy_meV_per_magnetic_atom": 14.2}, {"order": "spins opposed in none of the Mn–Mn pairs at 3.68 Å and half at 6.24 Å", "energy_meV_per_magnetic_atom": 25}, {"order": "spins opposed in all of the Mn–Mn pairs at 3.68 Å and all at 6.24 Å", "energy_meV_per_magnetic_atom": 50}]}, "ground_state": {"method": "r²SCAN", "program": "dft", "energy_above_hull_meV_per_atom": 50}, "notes_on_the_results": {"notes": ["By their coarse meshes of k-points, the list's energies can be several meV off.", "In a separate calculation of its elastic constants at 0 K, a strain lowered the structure's energy, so it came out mechanically unstable. These values are for it undistorted.", "This is the lowest state found from 11 collinear starts. The list's distances and energies, per Mn, are from rougher runs with fewer k-points, on the structure relaxed from parallel spins. With the two compared states relaxed and with the full k-points, the best other state of short period (spins opposed in none of the pairs at 3.68 Å and half at 6.24 Å) lies 24 meV per Mn higher. An order that turns over less often, as with two layers up and two down, or unevenly, as with one spin in four, lies closer to parallel spins, at +13.1 meV per Mn with the full k-points, but isn't counted as the best other state. The list leaves out further states, from +67 up.", "It is a half-metal, with its gap in the minority spin."]}}